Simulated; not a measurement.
{"formula": "FeBr2Cl", "space_group": "Imm2", "property": "magnetic ordering temperature, exchange couplings and magnons", "method": {"name": "r²SCAN+U+rVV10 (U = 2.5 eV on Fe) fit to collinear orders' energies, with a classical Monte Carlo", "program": "The DFT code and UppASD 6.0.2", "known_error": "On oxides and fluorides with a U it was mostly too low, and came within a quarter of the measured ordering temperature for 7 of 9 in our first test but only 1 of 11 in a second, where it gave 0.1 to 2 times the measured one, and it was far too high for a ferromagnetic iodide."}, "notes": ["These values belong to the calculated collinear order, which may well not be the real one, and another order would have others.", "The couplings are from the energies of collinear orders, with the relaxed crystal held. 16 runs were made, in cells of up to 16 atoms. The k-meshes have 24 to 60 points.", "The Curie–Weiss temperature is much rougher than an ordering temperature, and can have the wrong sign where couplings compete.", "A coupling's neighbours are the number of such pairs that an atom of its first site has, on average.", "With the same couplings, quantum spins S would have mean-field and Curie–Weiss temperatures (S + 1)/S times as large as these classical ones.", "With a U the couplings and magnons may still be too strong. Classical spins order too low, which can hide that in the temperature.", "The remaining notes are on the crystal's structure and ground state.", "In our tests on five chlorides and bromides, the gap in r²SCAN with a U was up to 1.5 eV too narrow.", "r²SCAN+U+rVV10 can choose the wrong magnetic order, or give one to a crystal that really has none."], "caution": "Some of these results are doubtful; see the notes after them.", "values": {"neel_temperature_K": null, "mean_field_temperature_K": null, "curie_weiss_temperature_K": -52, "model_keeps_the_order": null, "magnon_bandwidth_meV": null, "mean_spins_with_what_they_induce_μB": {"Fe": 5.0}, "chief_couplings": [{"pair": "Fe–Fe", "distance_Å": 3.53, "neighbours": 2, "spins": "half opposed", "J_meV": 5.39}, {"pair": "Fe–Fe", "distance_Å": 5.56, "neighbours": 2, "spins": "opposed", "J_meV": -3.03}, {"pair": "Fe–Fe", "distance_Å": 6.41, "neighbours": 8, "spins": "half opposed", "J_meV": -0.6}, {"pair": "Fe–Fe", "distance_Å": 6.59, "neighbours": 4, "spins": "half opposed", "J_meV": -0.59}, {"pair": "Fe–Fe", "distance_Å": 7.07, "neighbours": 2, "spins": "opposed", "J_meV": -5.55}]}, "structure": {"cell": {"a": 3.534, "b": 10.998, "c": 5.562}, "sites": [["Fe", "2a", 0, 0, 0], ["Br", "4d", 0, 0.3445, 0.3983], ["Cl", "2a", 0, 0, 0.3896]], "relaxed_in": "r²SCAN+U+rVV10 (U = 2.5 eV on Fe)", "starting_structure": "a calculated one from the Alexandria database"}, "ground_state": {"method": "r²SCAN+U+rVV10", "program": "dft", "energy_above_hull_meV_per_atom": 60, "magnetic_order": "antiferromagnetic"}, "notes_on_the_results": {"notes": ["They are fitted to E = −Σ J e·e over pairs of unit vectors, so a positive J favours parallel spins. There are 5 couplings, out to 7.1 Å, which take in those of longer bonds. The fit misses the energies by 0.90 meV per spin, where those energies span 21 meV per spin. So large a misfit could hide weak couplings that matter, so the results are rough.", "All of one atom's couplings add up to: Fe +17.1 meV. In such a sum each counts as positive where it favours this order. In the model, parallel spins lie 15 meV per spin above this order, with the structure held.", "Cooled in UppASD, the model ends in a spiral or canted state, 1.1 meV per spin below this order. That gain is 11.2% of the cooled state's energy. In that state the Fe–Fe pairs at 3.53 Å that are opposed in this order have a mean cosine of +0.34, and the Fe–Fe pairs at 3.53 Å that are parallel in this order have a mean cosine of +0.34. The gain is under twice what the fit misses its own energies by, so it doesn't show which state is really lower.", "In a classical Monte Carlo (UppASD) the cooled state orders at 32 K, against 74 K in mean field. Since that state isn't the collinear order that was calculated, neither of its temperatures is given as a value. In one direction its order has next to no stiffness, since its layers or chains are hardly coupled or since couplings cancel, and a lone layer or chain of such spins never quite orders. So the Monte Carlo's figure is only an estimate: the temperature at which the order spreads across the finite sample that was simulated, or across one of its layers. Whether and where the real crystal orders would depend on its anisotropy and on quantum fluctuations, which are left out."]}, "run_times": {"this_property": ["r²SCAN+U+rVV10 single point, 4 runs (16 atoms, 24 k-points, spin-polarised): 13 to 15 s each on 16 vCPUs (Intel Xeon), summing to 55 s.", "r²SCAN+U+rVV10 single point, 12 runs (spin-polarised): from 13 s (8 atoms, 60 k-points) to 44 s (16 atoms, 24 k-points) on 4 vCPUs (Intel Xeon), summing to 5.4 min.", "UppASD, classical Heisenberg Monte Carlo temperature scan with the model's ground state (4 spins and 36 couplings per cell, supercells of some thousands of spins): 35 s on 16 vCPUs (AMD EPYC).", "Together these used 46 vCPU-minutes."]}}